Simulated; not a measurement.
{"series": "dissociative adsorption, as the site's atoms change (reaction: SiHCl₃(g) → SiHCl₂* + Cl*; crystal: Si₀.₅Ge₀.₅; face: (001)-2×1; cover of the other sites: H; site: the two atoms of one dimer; strain: that of growth on Si)", "what_changes": "the site's atoms", "about": "These values are gathered from the members' own records, and the series may have further members that aren't given here. A pair of members is compared in the methods that have both. The methods disagree on it if two put it in opposite orders, each by more than any stated margin, and it's otherwise too close to tell if one is within that margin. Signs are counted likewise. A percentage is null where the mean size is within the margin. Agreement between methods doesn't show that they're right.", "quantities": [{"quantity": "the barrier from the lowest earlier minimum on the surface to the saddle, in eV", "methods_and_checks": [{"for": ["at the two atoms of one dimer (bare Ge and bare Ge)", "at the two atoms of one dimer (bare Si and bare Ge)"], "about": "Plane-wave PAW DFT on slabs in the DFT code, with no zero-point terms. A learned potential proposed the structures, r²SCAN+rVV10 converged them, and any other method is a single point on those. This sort of step missed our check against measurements. Against 3 measured activation energies of hydrides' and HCl's sticking on Si(001) and Ge(001), with zero-point terms added and the lowest of our mechanisms for each, r²SCAN+rVV10 was off by 0.33 eV on average (98% of their mean size), and too low in each. On the same structures the error was 0.26 eV (77%) in HSE06-D3(BJ), 0.21 eV (62%) in rev-vdW-DF2, 0.19 eV (57%) in RPBE. An apparent activation energy of sticking is only a rough measure of the saddle's energy from the gas. RPBE has no dispersion term, so can put a state that dispersion binds, as it does a large adsorbed molecule, far too high. The methods' agreement is therefore also counted without it. A value “on a cluster” is a hybrid's on the slab, corrected to the named method on a cluster that is cut from it, and so isn't independent of that hybrid's."}, {"for": ["at the two atoms of one dimer (bare Si and bare Si)"], "about": "Plane-wave PAW DFT on slabs in the DFT code, with no zero-point terms. A learned potential proposed the structures, r²SCAN+rVV10 converged them, and any other method is a single point on those. This sort of step missed our check against measurements. Against 3 measured activation energies of hydrides' and HCl's sticking on Si(001) and Ge(001), with zero-point terms added and the lowest of our mechanisms for each, r²SCAN+rVV10 was off by 0.33 eV on average (98% of their mean size), and too low in each. On the same structures the error was 0.26 eV (77%) in HSE06-D3(BJ), 0.21 eV (62%) in rev-vdW-DF2, 0.19 eV (57%) in RPBE. An apparent activation energy of sticking is only a rough measure of the saddle's energy from the gas. RPBE has no dispersion term, so can put a state that dispersion binds, as it does a large adsorbed molecule, far too high. The methods' agreement is therefore also counted without it."}], "members": [{"member": "at the two atoms of one dimer (bare Ge and bare Ge)", "r²SCAN+rVV10": 0.45, "HSE06-D3(BJ)": 0.49, "rev-vdW-DF2": 0.53, "RPBE": 0.48, "ωB97M-V on a cluster": 0.59}, {"member": "at the two atoms of one dimer (bare Si and bare Ge)", "note": "Its own record lists a doubt.", "r²SCAN+rVV10": 0.28, "HSE06-D3(BJ)": 0.33, "rev-vdW-DF2": 0.36, "RPBE": 0.22, "ωB97M-V on a cluster": 0.4}, {"member": "at the two atoms of one dimer (bare Si and bare Si)", "r²SCAN+rVV10": 0.25, "HSE06-D3(BJ)": 0.24, "rev-vdW-DF2": 0.28, "RPBE": 0.2, "ωB97M-V": 0.28}], "agreement": {"margin": 0.03, "all methods but RPBE and ωB97M-V on a cluster": {"on_each_member's_sign": {"agree": 3, "disagree": 0}, "on_each_pair's_order": {"agree": 2, "disagree": 0, "too_close_to_tell": 1}}, "all methods": {"on_each_member's_sign": {"agree": 3, "disagree": 0}, "on_each_pair's_order": {"agree": 2, "disagree": 0, "too_close_to_tell": 1}}, "HSE06-D3(BJ) against r²SCAN+rVV10": {"on_each_member's_sign": {"agree": 3, "disagree": 0}, "on_each_pair's_order": {"agree": 2, "disagree": 0, "too_close_to_tell": 1}, "mean_difference": 0.0267, "mean_absolute_difference_as_percent_of_the_mean_size": 10.2, "mean_absolute_difference_in_changes_between_members_as_percent_of_their_mean_size": 30.0}, "rev-vdW-DF2 against r²SCAN+rVV10": {"on_each_member's_sign": {"agree": 3, "disagree": 0}, "on_each_pair's_order": {"agree": 2, "disagree": 0, "too_close_to_tell": 1}, "mean_difference": 0.0633, "mean_absolute_difference_as_percent_of_the_mean_size": 19.4, "mean_absolute_difference_in_changes_between_members_as_percent_of_their_mean_size": 25.0}, "RPBE against r²SCAN+rVV10": {"on_each_member's_sign": {"agree": 3, "disagree": 0}, "on_each_pair's_order": {"agree": 2, "disagree": 0, "too_close_to_tell": 1}, "mean_difference": -0.0267, "mean_absolute_difference_as_percent_of_the_mean_size": 14.3, "mean_absolute_difference_in_changes_between_members_as_percent_of_their_mean_size": 45.0}, "ωB97M-V on a cluster against r²SCAN+rVV10": {"on_each_member's_sign": {"agree": 2, "disagree": 0}, "on_each_pair's_order": {"agree": 1, "disagree": 0}, "mean_difference": 0.13, "mean_absolute_difference_as_percent_of_the_mean_size": 35.6, "mean_absolute_difference_in_changes_between_members_as_percent_of_their_mean_size": 11.8}}}, {"quantity": "the largest rise on the whole way from the reactants to the products, any desorption included, in eV", "methods_and_checks": [{"for": ["at the two atoms of one dimer (bare Ge and bare Ge)", "at the two atoms of one dimer (bare Si and bare Ge)"], "about": "Plane-wave PAW DFT on slabs in the DFT code, with no zero-point terms. A learned potential proposed the structures, r²SCAN+rVV10 converged them, and any other method is a single point on those. This sort of step missed our check against measurements. Against 3 measured activation energies of hydrides' and HCl's sticking on Si(001) and Ge(001), with zero-point terms added and the lowest of our mechanisms for each, r²SCAN+rVV10 was off by 0.33 eV on average (98% of their mean size), and too low in each. On the same structures the error was 0.26 eV (77%) in HSE06-D3(BJ), 0.21 eV (62%) in rev-vdW-DF2, 0.19 eV (57%) in RPBE. An apparent activation energy of sticking is only a rough measure of the saddle's energy from the gas. RPBE has no dispersion term, so can put a state that dispersion binds, as it does a large adsorbed molecule, far too high. The methods' agreement is therefore also counted without it. A value “on a cluster” is a hybrid's on the slab, corrected to the named method on a cluster that is cut from it, and so isn't independent of that hybrid's."}, {"for": ["at the two atoms of one dimer (bare Si and bare Si)"], "about": "Plane-wave PAW DFT on slabs in the DFT code, with no zero-point terms. A learned potential proposed the structures, r²SCAN+rVV10 converged them, and any other method is a single point on those. This sort of step missed our check against measurements. Against 3 measured activation energies of hydrides' and HCl's sticking on Si(001) and Ge(001), with zero-point terms added and the lowest of our mechanisms for each, r²SCAN+rVV10 was off by 0.33 eV on average (98% of their mean size), and too low in each. On the same structures the error was 0.26 eV (77%) in HSE06-D3(BJ), 0.21 eV (62%) in rev-vdW-DF2, 0.19 eV (57%) in RPBE. An apparent activation energy of sticking is only a rough measure of the saddle's energy from the gas. RPBE has no dispersion term, so can put a state that dispersion binds, as it does a large adsorbed molecule, far too high. The methods' agreement is therefore also counted without it."}], "members": [{"member": "at the two atoms of one dimer (bare Ge and bare Ge)", "r²SCAN+rVV10": 0.45, "HSE06-D3(BJ)": 0.49, "rev-vdW-DF2": 0.53, "RPBE": 0.75, "ωB97M-V on a cluster": 0.59}, {"member": "at the two atoms of one dimer (bare Si and bare Ge)", "note": "Its own record lists a doubt.", "r²SCAN+rVV10": 0.28, "HSE06-D3(BJ)": 0.33, "rev-vdW-DF2": 0.36, "RPBE": 0.59, "ωB97M-V on a cluster": 0.4}, {"member": "at the two atoms of one dimer (bare Si and bare Si)", "r²SCAN+rVV10": 0.25, "HSE06-D3(BJ)": 0.24, "rev-vdW-DF2": 0.28, "RPBE": 0.49, "ωB97M-V": 0.28}], "agreement": {"margin": 0.03, "all methods but RPBE and ωB97M-V on a cluster": {"on_each_member's_sign": {"agree": 3, "disagree": 0}, "on_each_pair's_order": {"agree": 2, "disagree": 0, "too_close_to_tell": 1}}, "all methods": {"on_each_member's_sign": {"agree": 3, "disagree": 0}, "on_each_pair's_order": {"agree": 2, "disagree": 0, "too_close_to_tell": 1}}, "HSE06-D3(BJ) against r²SCAN+rVV10": {"on_each_member's_sign": {"agree": 3, "disagree": 0}, "on_each_pair's_order": {"agree": 2, "disagree": 0, "too_close_to_tell": 1}, "mean_difference": 0.0267, "mean_absolute_difference_as_percent_of_the_mean_size": 10.2, "mean_absolute_difference_in_changes_between_members_as_percent_of_their_mean_size": 30.0}, "rev-vdW-DF2 against r²SCAN+rVV10": {"on_each_member's_sign": {"agree": 3, "disagree": 0}, "on_each_pair's_order": {"agree": 2, "disagree": 0, "too_close_to_tell": 1}, "mean_difference": 0.0633, "mean_absolute_difference_as_percent_of_the_mean_size": 19.4, "mean_absolute_difference_in_changes_between_members_as_percent_of_their_mean_size": 25.0}, "RPBE against r²SCAN+rVV10": {"on_each_member's_sign": {"agree": 3, "disagree": 0}, "on_each_pair's_order": {"agree": 2, "disagree": 0, "too_close_to_tell": 1}, "mean_difference": 0.283, "mean_absolute_difference_as_percent_of_the_mean_size": 86.7, "mean_absolute_difference_in_changes_between_members_as_percent_of_their_mean_size": 35.0}, "ωB97M-V on a cluster against r²SCAN+rVV10": {"on_each_member's_sign": {"agree": 2, "disagree": 0}, "on_each_pair's_order": {"agree": 1, "disagree": 0}, "mean_difference": 0.13, "mean_absolute_difference_as_percent_of_the_mean_size": 35.6, "mean_absolute_difference_in_changes_between_members_as_percent_of_their_mean_size": 11.8}}}, {"quantity": "the saddle's energy from the gas, in eV", "methods_and_checks": [{"for": ["at the two atoms of one dimer (bare Ge and bare Ge)", "at the two atoms of one dimer (bare Si and bare Ge)"], "about": "Plane-wave PAW DFT on slabs in the DFT code, with no zero-point terms. A learned potential proposed the structures, r²SCAN+rVV10 converged them, and any other method is a single point on those. This sort of step missed our check against measurements. Against 3 measured activation energies of hydrides' and HCl's sticking on Si(001) and Ge(001), with zero-point terms added and the lowest of our mechanisms for each, r²SCAN+rVV10 was off by 0.33 eV on average (98% of their mean size), and too low in each. On the same structures the error was 0.26 eV (77%) in HSE06-D3(BJ), 0.21 eV (62%) in rev-vdW-DF2, 0.19 eV (57%) in RPBE. An apparent activation energy of sticking is only a rough measure of the saddle's energy from the gas. RPBE has no dispersion term, so can put a state that dispersion binds, as it does a large adsorbed molecule, far too high. The methods' agreement is therefore also counted without it. A value “on a cluster” is a hybrid's on the slab, corrected to the named method on a cluster that is cut from it, and so isn't independent of that hybrid's."}, {"for": ["at the two atoms of one dimer (bare Si and bare Si)"], "about": "Plane-wave PAW DFT on slabs in the DFT code, with no zero-point terms. A learned potential proposed the structures, r²SCAN+rVV10 converged them, and any other method is a single point on those. This sort of step missed our check against measurements. Against 3 measured activation energies of hydrides' and HCl's sticking on Si(001) and Ge(001), with zero-point terms added and the lowest of our mechanisms for each, r²SCAN+rVV10 was off by 0.33 eV on average (98% of their mean size), and too low in each. On the same structures the error was 0.26 eV (77%) in HSE06-D3(BJ), 0.21 eV (62%) in rev-vdW-DF2, 0.19 eV (57%) in RPBE. An apparent activation energy of sticking is only a rough measure of the saddle's energy from the gas. RPBE has no dispersion term, so can put a state that dispersion binds, as it does a large adsorbed molecule, far too high. The methods' agreement is therefore also counted without it."}], "members": [{"member": "at the two atoms of one dimer (bare Ge and bare Ge)", "r²SCAN+rVV10": 0.01, "HSE06-D3(BJ)": -0.12, "rev-vdW-DF2": 0.11, "RPBE": 0.75, "ωB97M-V on a cluster": 0.0}, {"member": "at the two atoms of one dimer (bare Si and bare Ge)", "note": "Its own record lists a doubt.", "r²SCAN+rVV10": -0.14, "HSE06-D3(BJ)": -0.3, "rev-vdW-DF2": -0.05, "RPBE": 0.59, "ωB97M-V on a cluster": -0.2}, {"member": "at the two atoms of one dimer (bare Si and bare Si)", "r²SCAN+rVV10": -0.15, "HSE06-D3(BJ)": -0.36, "rev-vdW-DF2": -0.12, "RPBE": 0.49, "ωB97M-V": -0.25}], "agreement": {"margin": 0.03, "all methods but RPBE and ωB97M-V on a cluster": {"on_each_member's_sign": {"agree": 2, "disagree": 1}, "on_each_pair's_order": {"agree": 2, "disagree": 0, "too_close_to_tell": 1}}, "all methods": {"on_each_member's_sign": {"agree": 0, "disagree": 3}, "on_each_pair's_order": {"agree": 2, "disagree": 0, "too_close_to_tell": 1}}, "HSE06-D3(BJ) against r²SCAN+rVV10": {"on_each_member's_sign": {"agree": 2, "disagree": 0, "too_close_to_tell": 1}, "on_each_pair's_order": {"agree": 2, "disagree": 0, "too_close_to_tell": 1}, "mean_difference": -0.167, "mean_absolute_difference_as_percent_of_the_mean_size": 166.7, "mean_absolute_difference_in_changes_between_members_as_percent_of_their_mean_size": 50.0}, "rev-vdW-DF2 against r²SCAN+rVV10": {"on_each_member's_sign": {"agree": 2, "disagree": 0, "too_close_to_tell": 1}, "on_each_pair's_order": {"agree": 2, "disagree": 0, "too_close_to_tell": 1}, "mean_difference": 0.0733, "mean_absolute_difference_as_percent_of_the_mean_size": 73.3, "mean_absolute_difference_in_changes_between_members_as_percent_of_their_mean_size": 43.8}, "RPBE against r²SCAN+rVV10": {"on_each_member's_sign": {"agree": 0, "disagree": 2, "too_close_to_tell": 1}, "on_each_pair's_order": {"agree": 2, "disagree": 0, "too_close_to_tell": 1}, "mean_difference": 0.703, "mean_absolute_difference_as_percent_of_the_mean_size": 703.3, "mean_absolute_difference_in_changes_between_members_as_percent_of_their_mean_size": 62.5}, "ωB97M-V on a cluster against r²SCAN+rVV10": {"on_each_member's_sign": {"agree": 1, "disagree": 0, "too_close_to_tell": 1}, "on_each_pair's_order": {"agree": 1, "disagree": 0}, "mean_difference": -0.035, "mean_absolute_difference_as_percent_of_the_mean_size": 46.7, "mean_absolute_difference_in_changes_between_members_as_percent_of_their_mean_size": 33.3}}}, {"quantity": "the adsorption energy, in eV", "methods_and_checks": [{"for": ["at the two atoms of one dimer (bare Ge and bare Ge)", "at the two atoms of one dimer (bare Si and bare Ge)"], "about": "Plane-wave PAW DFT on slabs in the DFT code, with no zero-point terms. A learned potential proposed the structures, r²SCAN+rVV10 converged them, and any other method is a single point on those. This sort of step missed our check against measurements. Against 3 measured activation energies of hydrides' and HCl's sticking on Si(001) and Ge(001), with zero-point terms added and the lowest of our mechanisms for each, r²SCAN+rVV10 was off by 0.33 eV on average (98% of their mean size), and too low in each. On the same structures the error was 0.26 eV (77%) in HSE06-D3(BJ), 0.21 eV (62%) in rev-vdW-DF2, 0.19 eV (57%) in RPBE. An apparent activation energy of sticking is only a rough measure of the saddle's energy from the gas. RPBE has no dispersion term, so can put a state that dispersion binds, as it does a large adsorbed molecule, far too high. The methods' agreement is therefore also counted without it. A value “on a cluster” is a hybrid's on the slab, corrected to the named method on a cluster that is cut from it, and so isn't independent of that hybrid's."}, {"for": ["at the two atoms of one dimer (bare Si and bare Si)"], "about": "Plane-wave PAW DFT on slabs in the DFT code, with no zero-point terms. A learned potential proposed the structures, r²SCAN+rVV10 converged them, and any other method is a single point on those. This sort of step missed our check against measurements. Against 3 measured activation energies of hydrides' and HCl's sticking on Si(001) and Ge(001), with zero-point terms added and the lowest of our mechanisms for each, r²SCAN+rVV10 was off by 0.33 eV on average (98% of their mean size), and too low in each. On the same structures the error was 0.26 eV (77%) in HSE06-D3(BJ), 0.21 eV (62%) in rev-vdW-DF2, 0.19 eV (57%) in RPBE. An apparent activation energy of sticking is only a rough measure of the saddle's energy from the gas. RPBE has no dispersion term, so can put a state that dispersion binds, as it does a large adsorbed molecule, far too high. The methods' agreement is therefore also counted without it."}], "members": [{"member": "at the two atoms of one dimer (bare Ge and bare Ge)", "r²SCAN+rVV10": -0.44, "HSE06-D3(BJ)": -0.62, "rev-vdW-DF2": -0.42, "RPBE": 0.27, "ωB97M-V on a cluster": -0.59}, {"member": "at the two atoms of one dimer (bare Si and bare Ge)", "note": "Its own record lists a doubt.", "r²SCAN+rVV10": -0.42, "HSE06-D3(BJ)": -0.64, "rev-vdW-DF2": -0.41, "RPBE": 0.38, "ωB97M-V on a cluster": -0.6}, {"member": "at the two atoms of one dimer (bare Si and bare Si)", "r²SCAN+rVV10": -0.41, "HSE06-D3(BJ)": -0.6, "rev-vdW-DF2": -0.4, "RPBE": 0.29, "ωB97M-V": -0.53}], "agreement": {"margin": 0.03, "all methods but RPBE and ωB97M-V on a cluster": {"on_each_member's_sign": {"agree": 3, "disagree": 0}, "on_each_pair's_order": {"agree": 0, "disagree": 0, "too_close_to_tell": 3}}, "all methods": {"on_each_member's_sign": {"agree": 0, "disagree": 3}, "on_each_pair's_order": {"agree": 0, "disagree": 1, "too_close_to_tell": 2}}, "HSE06-D3(BJ) against r²SCAN+rVV10": {"on_each_member's_sign": {"agree": 3, "disagree": 0}, "on_each_pair's_order": {"agree": 0, "disagree": 0, "too_close_to_tell": 3}, "mean_difference": -0.197, "mean_absolute_difference_as_percent_of_the_mean_size": 46.5, "mean_absolute_difference_in_changes_between_members_as_percent_of_their_mean_size": null}, "rev-vdW-DF2 against r²SCAN+rVV10": {"on_each_member's_sign": {"agree": 3, "disagree": 0}, "on_each_pair's_order": {"agree": 0, "disagree": 0, "too_close_to_tell": 3}, "mean_difference": 0.0133, "mean_absolute_difference_as_percent_of_the_mean_size": 3.1, "mean_absolute_difference_in_changes_between_members_as_percent_of_their_mean_size": null}, "RPBE against r²SCAN+rVV10": {"on_each_member's_sign": {"agree": 0, "disagree": 3}, "on_each_pair's_order": {"agree": 0, "disagree": 0, "too_close_to_tell": 3}, "mean_difference": 0.737, "mean_absolute_difference_as_percent_of_the_mean_size": 174.0, "mean_absolute_difference_in_changes_between_members_as_percent_of_their_mean_size": null}, "ωB97M-V on a cluster against r²SCAN+rVV10": {"on_each_member's_sign": {"agree": 2, "disagree": 0}, "on_each_pair's_order": {"agree": 0, "disagree": 0, "too_close_to_tell": 1}, "mean_difference": -0.165, "mean_absolute_difference_as_percent_of_the_mean_size": 38.4, "mean_absolute_difference_in_changes_between_members_as_percent_of_their_mean_size": null}}}, {"quantity": "the reaction energy, in eV", "methods_and_checks": [{"for": ["at the two atoms of one dimer (bare Ge and bare Ge)", "at the two atoms of one dimer (bare Si and bare Ge)"], "about": "Plane-wave PAW DFT on slabs in the DFT code, with no zero-point terms. A learned potential proposed the structures, r²SCAN+rVV10 converged them, and any other method is a single point on those. This sort of step missed our check against measurements. Against 3 measured activation energies of hydrides' and HCl's sticking on Si(001) and Ge(001), with zero-point terms added and the lowest of our mechanisms for each, r²SCAN+rVV10 was off by 0.33 eV on average (98% of their mean size), and too low in each. On the same structures the error was 0.26 eV (77%) in HSE06-D3(BJ), 0.21 eV (62%) in rev-vdW-DF2, 0.19 eV (57%) in RPBE. An apparent activation energy of sticking is only a rough measure of the saddle's energy from the gas. RPBE has no dispersion term, so can put a state that dispersion binds, as it does a large adsorbed molecule, far too high. The methods' agreement is therefore also counted without it. A value “on a cluster” is a hybrid's on the slab, corrected to the named method on a cluster that is cut from it, and so isn't independent of that hybrid's."}, {"for": ["at the two atoms of one dimer (bare Si and bare Si)"], "about": "Plane-wave PAW DFT on slabs in the DFT code, with no zero-point terms. A learned potential proposed the structures, r²SCAN+rVV10 converged them, and any other method is a single point on those. This sort of step missed our check against measurements. Against 3 measured activation energies of hydrides' and HCl's sticking on Si(001) and Ge(001), with zero-point terms added and the lowest of our mechanisms for each, r²SCAN+rVV10 was off by 0.33 eV on average (98% of their mean size), and too low in each. On the same structures the error was 0.26 eV (77%) in HSE06-D3(BJ), 0.21 eV (62%) in rev-vdW-DF2, 0.19 eV (57%) in RPBE. An apparent activation energy of sticking is only a rough measure of the saddle's energy from the gas. RPBE has no dispersion term, so can put a state that dispersion binds, as it does a large adsorbed molecule, far too high. The methods' agreement is therefore also counted without it."}], "members": [{"member": "at the two atoms of one dimer (bare Ge and bare Ge)", "note": "In RPBE another of its products lies lower.", "r²SCAN+rVV10": -1.7, "HSE06-D3(BJ)": -1.94, "rev-vdW-DF2": -1.4, "RPBE": -0.6}, {"member": "at the two atoms of one dimer (bare Si and bare Ge)", "note": "Its own record lists a doubt.", "r²SCAN+rVV10": -2.15, "HSE06-D3(BJ)": -2.37, "rev-vdW-DF2": -1.86, "RPBE": -1.15, "ωB97M-V on a cluster": -2.29}, {"member": "at the two atoms of one dimer (bare Si and bare Si)", "r²SCAN+rVV10": -2.42, "HSE06-D3(BJ)": -2.64, "rev-vdW-DF2": -2.2, "RPBE": -1.4, "ωB97M-V": -2.58}], "agreement": {"margin": 0.03, "all methods but RPBE and ωB97M-V on a cluster": {"on_each_member's_sign": {"agree": 3, "disagree": 0}, "on_each_pair's_order": {"agree": 3, "disagree": 0}}, "all methods": {"on_each_member's_sign": {"agree": 3, "disagree": 0}, "on_each_pair's_order": {"agree": 3, "disagree": 0}}, "HSE06-D3(BJ) against r²SCAN+rVV10": {"on_each_member's_sign": {"agree": 3, "disagree": 0}, "on_each_pair's_order": {"agree": 3, "disagree": 0}, "mean_difference": -0.227, "mean_absolute_difference_as_percent_of_the_mean_size": 10.8, "mean_absolute_difference_in_changes_between_members_as_percent_of_their_mean_size": 2.8}, "rev-vdW-DF2 against r²SCAN+rVV10": {"on_each_member's_sign": {"agree": 3, "disagree": 0}, "on_each_pair's_order": {"agree": 3, "disagree": 0}, "mean_difference": 0.27, "mean_absolute_difference_as_percent_of_the_mean_size": 12.9, "mean_absolute_difference_in_changes_between_members_as_percent_of_their_mean_size": 11.1}, "RPBE against r²SCAN+rVV10": {"on_each_member's_sign": {"agree": 3, "disagree": 0}, "on_each_pair's_order": {"agree": 3, "disagree": 0}, "mean_difference": 1.04, "mean_absolute_difference_as_percent_of_the_mean_size": 49.8, "mean_absolute_difference_in_changes_between_members_as_percent_of_their_mean_size": 13.9}}}]}